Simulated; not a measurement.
{"formula": "HfTiTa14", "space_group": "Cmmm", "property": "relaxed structure and formation energy", "method": {"name": "r²SCAN", "program": "dft", "known_error": "On alloys and other crystals with few anions or none in our tests, it missed measured formation enthalpies by 0.05 eV per atom and volumes by 1.5% on average. Its competing phases and elements may have used any of our builds. Put on one zero, their energies agreed within 0.13 meV per atom in nine of ten, but about one magnetic run in fifty ended in another state."}, "notes": ["A learned potential took the relaxation's first steps, and DFT finished it. No distortion of lower symmetry was looked for, except any that an order of spins or orbitals brings, so the crystal may be unstable against one.", "The values with spin–orbit coupling rest on a further run, with no atom moved. All the others leave it out.", "The hull is built from a list of measured and predicted phases of these elements, in the same method. Most of those were relaxed by a learned potential and then loosely by DFT, which in a few left the potential's cell as it was.", "In our tests the cohesive energies of 22 transition metals missed by 0.4 eV per atom on average, and a compound carries its elements' errors in proportion.", "The states at the Fermi level are averaged over about 0.1 eV.", "A label such as Ta1 counts that element's sites, in the structure's order.", "The formation energy is relative to hcp Hf, ω-Ti (lower in r²SCAN than its usual form) and bcc Ta.", "Our list of phases has no other structure of this formula, so none was compared."], "values": {"formation_energy_eV_per_atom": 0.048, "energy_above_hull_meV_per_atom": 58, "cohesive_energy_eV_per_atom": 7.6, "band_gap_eV": 0.0, "states_at_fermi_level_per_eV_per_atom": 1.36, "unenhanced_sommerfeld_coefficient_mJ_per_K2_per_mol_of_atoms": 3.22, "density_g_per_cm3": 15.74, "volume_Å3_per_atom": 18.19, "magnetic_order": "none", "formation_energy_with_spin_orbit_eV_per_atom": 0.046, "band_gap_with_spin_orbit_eV": 0.0, "states_at_fermi_level_with_spin_orbit_per_eV_per_atom": 1.4, "dimensions_of_bonding": 3, "is_polar": false, "nearest_neighbours_Å": {"Ta–Ta": 2.79, "Hf–Ta": 2.87, "Ti–Ta": 2.87}, "neighbours": {"Hf": "12 Ta (4 at 2.87, 4 at 2.94 and 4 at 3.30 Å) and 2 Ti at 3.31 Å", "Ti": "12 Ta (4 at 2.87, 4 at 2.90 and 4 at 3.31 Å) and 2 Hf at 3.31 Å", "Ta1, Ta2 and Ta4": "14 Ta (8 at 2.79 to 2.88 and 6 at 3.27 to 3.33 Å)", "Ta3": "10 Ta (4 at 2.85, 2 at 3.31 and 4 at 3.36 Å), 2 Hf at 2.87 Å and 2 Ti at 2.87 Å", "Ta5": "12 Ta (8 at 2.85 to 2.89 and 4 at 3.31 to 3.33 Å), 1 Hf at 3.30 Å and 1 Ti at 3.31 Å", "Ta6": "12 Ta (6 at 2.79 to 2.89 and 6 at 3.24 to 3.38 Å), 1 Ti at 2.90 Å and 1 Hf at 2.94 Å"}, "lowest_mixture_of_other_formulas": [{"formula": "Ta", "space_group": "P-42_1m", "share_of_atoms": 0.875, "formation_energy_eV_per_atom": -0.01, "lies_below_the_elements_reference": true, "structure_is_from": "the Materials Project"}, {"formula": "HfTi2", "space_group": "P6/mmm", "share_of_atoms": 0.094, "formation_energy_eV_per_atom": -0.017, "structure_is_from": "OQMD"}, {"formula": "Hf", "share_of_atoms": 0.031}], "energy_above_that_mixture_meV_per_atom": 58}, "structure": {"cell": {"a": 6.617, "b": 9.4, "c": 9.359}, "sites": [["Hf", "2a", 0, 0, 0], ["Ti", "2b", 0.5, 0, 0], ["Ta", "2c", 0.5, 0, 0.5], ["Ta", "2d", 0, 0, 0.5], ["Ta", "4e", 0.25, 0.25, 0], ["Ta", "4f", 0.25, 0.25, 0.5], ["Ta", "8n", 0, 0.2493, 0.2483], ["Ta", "8o", 0.2552, 0, 0.2568]], "relaxed_in": "r²SCAN", "before_relaxation": {"source": "a calculated one from the Alexandria database", "space_group": "Cmmm", "cell": {"a": 6.647, "b": 9.443, "c": 9.398}, "sites": [["Hf", "2a", 0, 0, 0], ["Ti", "2b", 0.5, 0, 0], ["Ta", "2c", 0.5, 0, 0.5], ["Ta", "2d", 0, 0, 0.5], ["Ta", "4e", 0.25, 0.25, 0], ["Ta", "4f", 0.25, 0.25, 0.5], ["Ta", "8n", 0, 0.249, 0.248], ["Ta", "8o", 0.2552, 0, 0.256]]}}, "notes_on_the_results": {"notes": ["No lower state came from starting with parallel or opposed spins."]}, "run_times": {"relaxation_and_ground_state": ["The learned potential PET-MAD, first guess at the structure, which DFT may not use (16 atoms): 12 s on 4 vCPUs (AMD EPYC).", "r²SCAN single point, 3 runs (16 atoms): from 20 s (108 k-points, light settings) to 49 s (32 k-points, spin-polarised) on 4 vCPUs (Intel Xeon), summing to 94 s.", "r²SCAN single point, 17 runs: from 12 s (16 atoms, 108 k-points, spin-polarised, light settings) to 81 s (32 atoms, 54 k-points, spin-polarised, light settings) on 16 vCPUs (Intel Xeon), summing to 10 min.", "r²SCAN relaxation (16 atoms, 144 k-points, 5 steps): 24 s on 16 vCPUs (Intel Xeon).", "r²SCAN single point with band energies (16 atoms, 144 k-points, bands at 140 k-points): 27 s on 16 vCPUs (Intel Xeon).", "r²SCAN single point with density of states (16 atoms, 75 k-points, 600-point k-mesh for the density of states): 9 s on 16 vCPUs (AMD EPYC).", "r²SCAN+SOC single point with density of states (16 atoms, 75 k-points, 600-point k-mesh for the density of states): 74 s on 16 vCPUs (Intel Xeon).", "Together these used 3.5 vCPU-hours."]}}